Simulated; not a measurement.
{"formula": "AgIn2PSe2", "space_group": "I-4m2", "property": "point defect", "of": {"defect": "Sn on In's site"}, "method": {"name": "r²SCAN+rVV10 supercell at one k-point, searched from several starting structures in PBEsol, corrected for its size, and set against HSE06's band edges", "program": "VASP 6.6.1, with our DFT code for the band edges and the permittivity, and pydefect 0.10.1 for the correction", "known_error": "Twenty donors' levels were 0.15 eV from measured ones on average, but the seven deeper than 0.1 eV were 0.4 off and the worst 1.4; formation energies were 0.5 eV off for Schottky and Frenkel pairs, nearly all in halides, and a like calculation of neutral oxygen vacancies was 0.8 eV off."}, "notes": ["Charges from +1 to −1 were calculated, in a supercell of 54 atoms whose images lie 12.5 Å apart. There, at one mean-value k-point, away from Γ, VASP relaxed eleven defect structures with PBEsol, and then, with r²SCAN+rVV10, the best at each charge that the defect held. A relaxation stops, often at its first step in the second functional, once it is predicted to gain under 4 meV more in the first or 8 meV in the second, and that gain is counted. One that runs out of steps may have up to 50 meV left. The size correction (after Kumagai and Oba) uses a static permittivity of 10.1 to 11.3 by axis, from our DFT code's perturbation theory with r²SCAN. That functional gives this crystal a direct gap of only 0.37 eV, so the permittivity is a rough one, from a coarse k-mesh that avoids the points of high symmetry.", "Only the nearest neighbours are listed, so longer bonds may be left out.", "The remaining notes are on the crystal's structure and ground state.", "r²SCAN+rVV10 puts Cu's and Ag's filled d levels too high, so such a compound's gap is typically 0.6 to 1.1 eV too narrow, and can close."], "values": {"host_band_gap_eV": 0.86, "stable_charges": [1, 0], "transition_levels": [{"charges": "+1/0", "above_valence_band_eV": 0.85, "below_conduction_band_eV": 0.01, "kind": "shallow donor"}], "formation_energy_with_fermi_level_at_valence_band_top_eV": {"+1": 0.12, "0": 0.96, "-1": 2.38}, "formation_energy_with_fermi_level_in_mid_gap_eV": 0.55, "growth_for_these_energies": {"favours_the_defect": "most", "chemical_potentials_from_elements_at_0_K_eV": {"Sn": -0.48, "In": -0.64}, "in_equilibrium_with": ["the phases into which the crystal would decompose, in its place", "solid AgP₂ from the Materials Project", "solid InP from the Materials Project", "solid Ag₃SnP₇ from the Materials Project"]}}, "structure": {"cell": {"a": 4.18, "c": 18.456}, "sites": [["Ag", "2a", 0, 0, 0], ["In", "4e", 0, 0, 0.3289], ["P", "2c", 0, 0.5, 0.25], ["Se", "4f", 0, 0.5, 0.5865]], "relaxed_in": "r²SCAN+rVV10", "starting_structure": "a calculated one, made by putting other elements into a structure from the Materials Project or the Crystallography Open Database and relaxing it with the learned potential PET-OMat"}, "ground_state": {"method": "r²SCAN+rVV10", "program": "our DFT code", "energy_above_hull_meV_per_atom": 16, "magnetic_order": "none"}, "notes_on_the_results": {"notes": ["Aligned by the mean electrostatic potential, HSE06's valence-band top lies 0.34 eV below r²SCAN+rVV10's, and its conduction-band bottom 0.20 eV above r²SCAN+rVV10's, whose gap is 0.31 eV with the supercell's settings. Unless it is said below, a deep level stays put while those edges move, so its depth changes by that edge's shift.", "The level (+1/0) is shallow: no deeper state of its electron was found by a search that began in PBEsol, and a hydrogen-like model with a calculated band mass of 0.088 free-electron masses binds it by roughly 0.01 eV. No negative state was found to be stable in the gap (though the crossing (+1/−1) lies only 0.27 eV inside the conduction band).", "At a charge of +1, it has 2 P at 2.53 Å and 2 Se at 2.58 Å, where In had 2 P at 2.55 Å and 2 Se at 2.61 Å.", "At a charge of −1 it or the atoms near it can rearrange, but the best such structure that was found misses being stable by 0.56 eV where it comes nearest: it has 2 P at 2.69 to 2.74 Å and 2 Se at 2.72 to 2.89 Å, where In had 2 P at 2.55 Å and 2 Se at 2.61 Å, and lies 0.6 Å off the site, and one Se atom has moved 0.8 Å away from the defect's site.", "These energies put the crystal 16 meV per atom above its competing phases of other formulas, which is within the functional's error, so it is taken as level with them, which narrows the chemical potentials' range or fixes them."]}, "run_times": {"this_property": ["Our DFT code, r²SCAN single point, 2 runs (6 atoms): 8 s (64 k-points) and 12 s (243 k-points) on 4 vCPUs (AMD EPYC).", "Our DFT code, r²SCAN single point with band energies, 4 runs (6 atoms): from 8 s (147 k-points, bands at 4 k-points) to 20 s (144 k-points, bands at 92 k-points) on 4 vCPUs (AMD EPYC), summing to 49 s.", "Our DFT code, HSE06 single point, 2 runs (6 atoms, 147 k-points): 35 to 42 s each on 16 vCPUs (AMD EPYC).", "Our DFT code, r²SCAN DFPT permittivity and Born charges with their ground state (6 atoms, 64 k-points): 3.1 min on 4 vCPUs (AMD EPYC).", "Our DFT code, r²SCAN DFPT Γ-point phonons with their ground state (6 atoms, 64 k-points): 12 min on 4 vCPUs (AMD EPYC).", "pydefect, finite-size charge corrections, 15 runs: 2 s each on 4 vCPUs (AMD EPYC), summing to 30 s.", "Its runs, timed or not, include those on the perfect crystal, and any on an element, but not those behind its hull of competing phases."]}}